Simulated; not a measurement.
{"formula": "MgGeN2", "space_group": "Pna2_1", "property": "large polarons", "method": {"name": "r²SCAN, by Fröhlich's model and Feynman's solution of it, from the band masses, the Born charges and the vibrations at Γ", "program": "dft", "known_error": "In our tests on six simple semiconductors and halides, the electrons' coupling lay within 20% of the value that follows from measurements in five (listed by Devreese, arXiv:cond-mat/0004497) and was half of it in CuCl (whose measured phonon we took from memory), and holes, edges of d or f bands and compounds of Pb, Bi or Po weren't tested."}, "notes": ["Masses are in electron masses, at the polar phonons' energy from each band edge, and α is the Fröhlich coupling. The model leaves out short-range forces, which can trap a carrier whatever its α.", "The remaining notes are on the crystal's structure and ground state.", "The gap in r²SCAN is typically 20 to 30% too narrow, by our tests."], "structure": {"cell": {"a": 5.498, "b": 6.606, "c": 5.171}, "sites": [["Mg", "4a", 0.0849, 0.1234, 0], ["Ge", "4a", 0.0736, 0.6258, 0.0078], ["N", "4a", 0.0598, 0.6066, 0.3673], ["N", "4a", 0.1006, 0.1439, 0.406]], "relaxed_in": "r²SCAN", "starting_structure": "a calculated one from the Materials Project"}, "values": {"electron_frohlich_coupling": 0.624, "electron_polaron_binding_meV": 59, "electron_polaron_mass_m_e": 0.3, "hole_frohlich_coupling": 1.41, "hole_polaron_binding_meV": 135, "hole_polaron_mass_m_e": 1.9, "mean_longitudinal_polar_phonon_meV": 94}, "ground_state": {"method": "r²SCAN", "program": "dft", "energy_above_hull_meV_per_atom": 0, "magnetic_order": "none"}, "notes_on_the_results": {"notes": ["ε∞ is 4.64 and ε₀ is 8.70, and 1/ε∞ − 1/ε₀, as a mean over directions, is 0.100. The longitudinal polar modes that screen most lie between 80 and 103 meV.", "Electrons, at Γ: the conductivity mass is 0.27, and α uses ⟨√m⟩² = 0.26. Summed over the polar modes, α is 0.62, and with a mean phonon of 94 meV the length √(ħ/2mω) is 12.4 Å. The polaron is bound by 59.0 meV, and its mass is 0.30.", "Holes, at Γ: the conductivity mass is 1.3, and α uses ⟨√m⟩² = 1.4. Summed over the polar modes, α is 1.41, and with a mean phonon of 94 meV the length √(ħ/2mω) is 5.4 Å. That is only a few atomic spacings, so the model's values are rough. The polaron is bound by 135 meV, and its mass is 1.9. With the band's anisotropy, the coupling adds to the polaron's mass, to first order, as α = 1.95 would in a round band. By direction and band, the masses run from about 0.29 to 3.6 or more, so one mass stands for them only roughly. The band is no ellipsoid, and by a rough estimate its warping could change the polaron's mass by a tenth to a fifth.", "Each band within 0.12 eV of an edge is calculated out to 0.4 Å⁻¹ from it, and interpolated smoothly between the calculated directions. The conductivity mass is from the carriers' mean squared speed in those bands, by Boltzmann's weights. Their kT is set to two fifths of the phonons' energy, so that a parabolic band's current would be carried at that energy.", "For the coupling and the range of masses, a band is taken as a parabola in each direction, which understates α and the polaron's mass where it flattens further out. Where it doesn't reach the phonons' energy, the parabola is fitted where it comes nearest to that, and is rough. In the coupling, a split-off band counts by its Boltzmann factor at 300 K, or is left out if it's over 0.04 eV away and flat in some direction. A polaron's mass is the conductivity mass times the factor that Feynman's whole solution gives for the ellipsoid that best fits its band.", "The remaining notes are on the crystal's structure and ground state.", "An estimate puts this formula's other structure higher. It rests on a stored DFT result in the DFT code's r²SCAN+rVV10, shifted by a fit to the scale of the DFT code's r²SCAN. Only the shift depends on a structure that a learned potential relaxed."]}, "run_times": {"this_property": ["r²SCAN DFPT Γ-point phonons, permittivity and Born charges with their ground state (16 atoms, 54 k-points, 360-point k-mesh for the field's response in a reduced basis): 4.0 min on 16 vCPUs (AMD EPYC).", "r²SCAN single point with band energies (16 atoms, 54 k-points, bands at 56 k-points): 28 s on 4 vCPUs (AMD EPYC).", "Together these used 65 vCPU-minutes."]}}